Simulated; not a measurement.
{"formula": "C9H6N2OS2", "space_group": "P-1", "property": "Bader charges", "method": {"name": "r²SCAN+rVV10, with Bader's analysis of the density", "program": "our DFT code", "known_error": "In our tests on over 100 crystals, our DFT code's and VASP's mean charges of an element differed by 0.01 e in the median, and by about 0.3 e at most, in perchlorates, where our DFT code's match a calculation with all the electrons."}, "notes": ["Sites are numbered by element in the order of the structure's list, and are given only where an element's atoms differ by 0.05 e or more.", "A Bader charge is not an oxidation state: in a salt it's usually smaller, and in an alloy it also counts how the atoms share the space.", "Our own script averages the atoms' charges, and gives any maximum of the density on a bond between two like atoms of a non-metal or metalloid to those atoms."], "caution": "The crystal's structure or ground state is in some doubt; see the notes after the results.", "values": {"mean_charges_e": {"C": 0.27, "H": 0.16, "O": -1.21, "N": -1.3, "S": 0.23}, "charges_of_unlike_sites_e": {"C1": 0.56, "C2": -0.03, "C3": -0.22, "C4": -0.01, "C5": 0.04, "C6": 1.5, "C7": -0.04, "C8": 0.01, "C9": 0.58, "H1": 0.49, "H2": 0.06, "H3": 0.07, "H4": 0.1, "H5": 0.15, "H6": 0.08, "S1": 0.34, "S2": 0.13}, "mean_basin_volumes_Å3": {"C": 9.6, "H": 5.8, "O": 17.2, "N": 14.0, "S": 27.0}}, "structure": {"cell": {"a": 3.769, "b": 10.9, "c": 11.142, "alpha": 77.62, "beta": 88.92, "gamma": 83.59}, "sites": [["C", "2i", 0.0069, 0.3952, 0.2771], ["C", "2i", 0.0204, 0.1816, 0.3908], ["C", "2i", 0.0193, 0.6126, 0.1547], ["C", "2i", 0.1058, 0.266, 0.2853], ["C", "2i", 0.1004, 0.4865, 0.1707], ["C", "2i", 0.1422, 0.7006, 0.0467], ["C", "2i", 0.1592, 0.7718, 0.5156], ["C", "2i", 0.1721, 0.1588, 0.8468], ["C", "2i", 0.2493, 0.6416, 0.5319], ["H", "2i", 0.0839, 0.8963, 0.9834], ["H", "2i", 0.0951, 0.081, 0.3994], ["H", "2i", 0.2303, 0.8339, 0.4309], ["H", "2i", 0.2506, 0.2349, 0.2103], ["H", "2i", 0.2566, 0.4526, 0.0992], ["H", "2i", 0.3902, 0.6021, 0.4606], ["O", "2i", 0.3327, 0.6749, 0.964], ["N", "2i", 0.014, 0.8236, 0.0521], ["N", "2i", 0.1707, 0.5596, 0.6326], ["S", "2i", 0.219, 0.3037, 0.747], ["S", "2i", 0.3327, 0.0215, 0.8165]], "relaxed_in": "r²SCAN+rVV10", "starting_structure": "a measured one from the Crystallography Open Database"}, "ground_state": {"method": "r²SCAN+rVV10", "program": "our DFT code", "energy_above_hull_meV_per_atom": 231, "magnetic_order": "none"}, "notes_on_the_results": {"notes": ["The remaining notes are on the crystal's structure and ground state.", "Its volume ends 6% smaller than in the measured structure from which it began. The calculation leaves out thermal and zero-point expansion.", "In our tests on crystals of molecules, so narrow a gap in r²SCAN+rVV10 was typically 25 to 40% narrower than HSE06's, which may itself be too narrow."]}, "run_times": {"this_property": ["Our DFT code, r²SCAN+rVV10 single point with Bader charges (40 atoms, 96 k-points): 28 s on 16 vCPUs (AMD EPYC)."]}}